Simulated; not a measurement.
{"formula": "AgCuIn2Sn2S8", "space_group": "Imm2", "property": "Pockels effect", "method": {"name": "r²SCAN perturbation theory for χ⁽²⁾, the Raman tensors, the Born charges and the vibrations at Γ, in a clamped cell at 0 K and at low optical frequency", "program": "The DFT code, with our own scripts for combining those by Veithen, Gonze and Ghosez's formula", "known_error": "In our tests on three crystals whose gaps in r²SCAN are under 1.5 eV, CdSe's r was 0.9 times the measured one, GaAs's 1.4 times, and CuCl's had the wrong sign."}, "notes": ["r is in Voigt's notation, with x, y and z along a, b and c. Symmetry gives the entries that aren't listed, and all change sign in the inverted crystal.", "Each largest value is over all polarisations of the light and directions of the field. The field's sense, which isn't given, is the one that makes r positive, and its parts' signs follow that.", "A field E changes the refractive index n by −n³rE/2.", "Copper's filled 3d levels lie too high in r²SCAN, which often makes the gap far too narrow, so the electrons' response may be several times too large.", "Where a cation has a lone pair, as Pb, Bi and Sn can, r²SCAN can greatly overstate the polar distortion, as it did in PbTiO₃ and Sn₂P₂S₆.", "The values leave out spin–orbit coupling.", "The remaining notes are on the crystal's structure and ground state.", "r²SCAN puts Cu's and Ag's filled d levels too high, so such a compound's gap is typically 0.6 to 1.1 eV too narrow, and can close."], "structure": {"cell": {"a": 7.56, "b": 7.547, "c": 10.67}, "sites": [["Ag", "2a", 0, 0, 0], ["Cu", "2b", 0, 0.5, 0.2332], ["In", "4d", 0, 0.2488, 0.6172], ["Sn", "4c", 0.25, 0, 0.3679], ["S", "4c", 0.2437, 0, 0.6101], ["S", "4c", 0.267, 0, 0.1305], ["S", "4d", 0, 0.2427, 0.3669], ["S", "4d", 0, 0.2672, 0.8636]], "relaxed_in": "r²SCAN", "starting_structure": "a calculated one from the Materials Project"}, "values": {"largest_r_pm_per_V": 1.54, "largest_n3r_pm_per_V": 36.6, "largest_n3r_over_the_permittivity_along_the_field_pm_per_V": 2.7, "of_the_largest_r": {"light_polarised": "at θ = 31° from z and φ = 0° from x", "field": "at θ = 30° from z and φ = 0° from x", "electrons_part_pm_per_V": 1.73, "ions_part_pm_per_V": -0.19, "clamped_permittivity_along_the_field": 13.6, "vibrations_that_give_most": [{"frequency_cm-1": 287, "part_pm_per_V": 0.59, "kinetic_energy": "90% on S"}, {"frequency_cm-1": 227, "part_pm_per_V": -0.43, "kinetic_energy": "68% on S and 26% on Sn"}, {"frequency_cm-1": 330, "part_pm_per_V": -0.38, "kinetic_energy": "94% on S"}]}, "r_pm_per_V": {"r33": -1.48, "r23": 1.3, "r13": -0.92, "r51": -0.88, "r42": 0.64}, "electrons_parts_pm_per_V": {"r33": -1.6, "r23": 2.04, "r13": -1.07, "r51": -1.05, "r42": 2.02}, "ions_parts_pm_per_V": {"r33": 0.12, "r23": -0.74, "r13": 0.15, "r51": 0.17, "r42": -1.38}, "refractive_indices_for_light_polarised": {"along a": 2.853, "along b": 2.87, "along c": 2.881}}, "ground_state": {"method": "r²SCAN", "program": "dft", "energy_above_hull_meV_per_atom": 9, "magnetic_order": "none"}, "notes_on_the_results": {"notes": ["The electrons' response keeps r²SCAN's own gap, which is about 0.8 eV on its k-mesh, though a mesh can miss the band edges. The cell is clamped, as above its acoustic resonances, so the part that a piezoelectric strain adds is left out.", "The product n³r is largest for about the same light and field as r.", "The ratio of n³r to the clamped permittivity along the field is largest for about the same light and field as n³r. That permittivity is 13.5."]}, "run_times": {"this_property": ["r²SCAN DFPT Raman tensors and χ⁽²⁾ with their ground state (14 atoms, 3×3×3 k-mesh, 8×8×8 k-mesh for the density and further k-points of its own for the field's response): 19 min on 16 vCPUs (Intel Xeon).", "r²SCAN DFPT Γ-point phonons, permittivity and Born charges with their ground state (14 atoms, 72 k-points, 6×6×6 k-mesh for the density and further k-points of its own for the field's response): 4.6 min on 16 vCPUs (Intel Xeon).", "Together these used 6.3 vCPU-hours."]}}